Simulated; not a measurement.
{"formula": "Ca2CoReO6", "space_group": "P2_1/c", "property": "magnetic ground state among collinear orders", "method": {"name": "r²SCAN+U (U = 2.3 eV on Co)", "program": "dft", "known_error": "On oxides and halides with a U in our tests, it told rightly whether a magnet has a net moment or is an antiferromagnet in 158 of 184, missed measured ordered moments by 0.3 μB on average, and gave an order to 10 of 11 that really have none. Its competing phases and elements may have used one too. Put on one zero, their energies agreed within 0.13 meV per atom in nine of ten, but about one magnetic run in fifty ended in another state."}, "notes": ["The moments are spins alone, and a site's is that within a sphere whose radius is about 0.4 of its atom's shortest bond. That holds only a third to three quarters of a 4d or 5d ion's spin.", "A label such as O1 counts that element's sites, in the structure's order.", "The values with spin–orbit coupling rest on a further run, with no atom moved and the spins started along c. All the others leave it out.", "The magnetic orders were compared without spin–orbit coupling, which is strong on Re, and can change which is lowest."], "caution": "Some of these results are doubtful; see the notes after them.", "structure": {"cell": {"a": 5.348, "b": 5.614, "c": 9.379, "beta": 124.89}, "sites": [["Ca", "4e", 0.2372, 0.0585, 0.7494], ["Co", "2a", 0, 0, 0], ["Re", "2d", 0.5, 0, 0.5], ["O", "4e", 0.1729, 0.1859, 0.4581], ["O", "4e", 0.2601, 0.7125, 0.4469], ["O", "4e", 0.3497, 0.0337, 0.2577]], "relaxed_in": "r²SCAN+U (U = 2.3 eV on Co)", "starting_structure": "a calculated one from the Open Quantum Materials Database"}, "values": {"magnetic_order": "ferrimagnetic", "kind_of_order_is_decided_in_this_method": true, "net_moment_μB_per_formula_unit": 2.0, "magnetisation_T": 0.2, "site_moments_μB": {"Co": 2.57, "Re": -0.4, "O1": 0.04}, "with_spin_orbit": {"sizes_of_spin_moments_μB": {"Co": 2.57, "Re": 0.38}, "net_spin_moment_μB_per_formula_unit": 2.04}, "without_it_on_the_same_k_points": {"sizes_of_spin_moments_μB": {"Co": 2.57, "Re": 0.4}, "net_spin_moment_μB_per_formula_unit": 2.0}, "list_of_orders": [{"order": "parallel spins on Co with Re opposed", "energy_meV_per_magnetic_atom": 0}, {"order": "spins opposed in all of the Co–Co pairs at 5.35 Å, half at 5.46 Å and none at 5.61 Å", "energy_meV_per_magnetic_atom": 16.4}, {"order": "spins opposed in none of the Co–Co pairs at 5.35 Å, half at 5.46 Å and all at 5.61 Å", "energy_meV_per_magnetic_atom": 21}, {"order": "spins opposed in all of the Co–Co pairs at 5.35 Å, half at 5.46 Å and all at 5.61 Å", "energy_meV_per_magnetic_atom": 29}]}, "ground_state": {"method": "r²SCAN+U", "program": "dft", "energy_above_hull_meV_per_atom": 0}, "notes_on_the_results": {"notes": ["By their coarse meshes of k-points, the list's energies can be several meV off.", "In r²SCAN the crystal comes out antiferromagnetic instead.", "The lowest calculated mixture of competing phases rests on the fitted energy of Co, with which that metal's compounds are usually off by 0.1 eV for each of its atoms, and seldom by over 0.3. Alloys and other metal-rich compounds of Co are left out in r²SCAN+U, and one of them might lower the mixture.", "The pairs that O bridges at over 140° are Co–O–Re at 3.85 Å (149°) and 3.88 Å (147 to 151°), all opposed.", "This is the lowest state found from 19 collinear starts. The list's distances and energies, per Co, are from rougher runs with fewer k-points, on the structure relaxed from parallel spins. With the two compared states relaxed and with the full k-points, the best other state of short period whose large spins aren't parallel (spins opposed in none of the pairs at 5.35 Å, all at 5.46 Å and none at 5.61 Å) lies 31 meV per Co higher. An order that turns over less often, as with two layers up and two down, or unevenly, as with one spin in four, lies closer to parallel spins, at +14.7 meV per Co with the full k-points, but isn't counted as the best other state. At least one more order whose period is longer than the shortest in its direction lies closer too, and isn't counted either. The list leaves out further states, from +29 up.", "The electrons with a U may settle in several states, and this is the lowest that a search found in this cell.", "The crystal has moments on Re, which has no U, and in our tests on such compounds so narrow a gap in r²SCAN+U was typically a seventh of HSE06's."]}}